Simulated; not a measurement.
{"formula": "CsVOF3", "space_group": "Pbam", "property": "phonon spectrum", "method": {"name": "harmonic phonons by finite displacements in r²SCAN+U", "program": "The DFT code for the forces and phonopy 4.13 for the interpolation, with our own scripts for the force constants and sums", "known_error": "In our tests of r²SCAN on magnetic insulators, mostly with a U, the highest optical frequency at Γ, without any longitudinal shift, was typically 1% from the measured one and at worst 35% (17 crystals), and the entropy, which lacks the spins' part, up to 22% too low (4)."}, "notes": ["The force constants are from frozen waves at 8 distinct wavevectors, on a superlattice that is at least 7 Å across.", "Its magnetic state has less symmetry than its space group, as has any distortion that comes with it, which can split modes, and where it makes two kinds of one named point, the softer is listed.", "The LO–TO splitting is from Born charges and ε∞ found by perturbation theory with PBEsol+U, on the crystal as relaxed in PBEsol+U, with a U of 2.4 eV on V, so the longitudinal modes and the highest frequency are less sure than the rest.", "The optical frequencies at Γ are without the shift of the longitudinal modes.", "On a superlattice under 10 Å across the displacements may be off by 5% or more, since it has few of the long waves on which they rest.", "The sums over the modes are given whether or not the crystal survives to each temperature, and leave out anharmonicity, thermal expansion and the spins' part.", "An instability between the calculated wavevectors could be missed, as could a weak one to a uniform strain.", "The Debye temperature is that of a Debye spectrum with the same mean frequency, and can lie far from the usual one, which rests on the sound waves.", "The dispersion's lines are in the reciprocal axes of the conventional cell, and run from Γ up to the wave that doubles the primitive cell. A point with * is interpolated, which is least sure for the lowest branches, and can make a real mode imaginary. At ζ = 0 the longitudinal modes have their shift for that direction. On a superlattice under 10 Å across, a low mode with * can be off by half or more, as one was in our test of HfVGe. The moments make some equivalent directions unlike. Each line is only one of those, and its indices don't say which.", "Wavevectors q are in the reciprocal axes of the conventional cell.", "The remaining notes are on the crystal's structure and ground state.", "In our tests on five chlorides and bromides, the gap in r²SCAN with a U was up to 1.5 eV too narrow. We have tested no fluoride, whose gap may be several eV too narrow.", "r²SCAN+U can choose the wrong magnetic order, or give one to a crystal that really has none.", "A U can give moments to a compound with one d electron that really has none, as it does the metal SrVO₃, and VO₂, whose ions really pair."], "structure": {"cell": {"a": 9.118, "b": 11.584, "c": 3.909}, "sites": [["Cs", "4g", 0.007, 0.1981, 0], ["V", "4h", 0.1777, 0.5317, 0.5], ["O", "4h", 0.165, 0.9703, 0.5], ["F", "4g", 0.1517, 0.5455, 0], ["F", "4h", 0.0451, 0.3999, 0.5], ["F", "4h", 0.2245, 0.6898, 0.5]], "relaxed_in": "r²SCAN+U (U = 1 eV on V)", "starting_structure": "a measured one from the Crystallography Open Database"}, "values": {"has_imaginary_modes": false, "highest_frequency_cm-1": 1041, "optical_frequencies_at_gamma_cm-1": [42, 48, 48, 49, 50, 50, 53, 56, 56, 66, 72, 76, 77, 79, 85, 87, 91, 92, 93, 139, 144, 146, 150, 172, 172, 175, 176, 186, 189, 199, 199, 213, 213, 215, 216, 227, 229, 239, 244, 256, 259, 274, 275, 285, 285, 299, 310, 311, 324, 324, 325, 356, 356, 470, 470, 472, 472, 480, 491, 495, 495, 540, 543, 566, 590, 992, 1004, 1023, 1037], "highest_longitudinal_frequency_at_gamma_cm-1": 1041, "frequencies_at_zone_boundary_cm-1": {"q = (0, 0, 1/2)": [21, 37, 38, 46, 51, 51, 54, 57, 61, 66, 78, 84, 84, 87, 87, 87, 90, 92, 99, 100, 104, 105, 107, 109, 119, 123, 169, 177, 182, 182, 186, 189, 201, 210, 210, 213, 246, 252, 259, 261, 261, 268, 288, 293, 296, 298, 299, 303, 305, 308, 342, 343, 397, 397, 425, 434, 435, 436, 456, 459, 522, 528, 531, 537, 568, 572, 574, 581, 986, 988, 1011, 1011], "q = (0, 1/2, 0)": [24, 24, 28, 28, 42, 42, 49, 49, 53, 53, 60, 60, 68, 68, 70, 70, 83, 83, 92, 93, 106, 106, 144, 144, 147, 147, 172, 172, 176, 176, 187, 187, 199, 199, 214, 214, 215, 215, 227, 227, 243, 243, 257, 257, 274, 274, 285, 285, 308, 308, 315, 315, 326, 326, 356, 356, 470, 470, 472, 472, 485, 485, 497, 497, 555, 555, 597, 597, 1004, 1004, 1030, 1030], "q = (1/2, 0, 1/2)": [28, 28, 43, 43, 48, 48, 56, 56, 66, 66, 82, 82, 84, 84, 86, 86, 89, 89, 93, 93, 110, 110, 118, 118, 123, 123, 171, 171, 178, 178, 187, 187, 204, 204, 210, 210, 251, 251, 262, 262, 264, 264, 292, 292, 297, 297, 301, 301, 303, 303, 342, 342, 400, 400, 427, 427, 435, 435, 458, 458, 524, 524, 535, 535, 570, 570, 577, 577, 999, 999, 1001, 1001], "q = (1/2, 0, 0)": [30, 30, 34, 34, 46, 46, 49, 49, 54, 54, 63, 63, 64, 64, 80, 80, 82, 82, 91, 91, 95, 95, 132, 132, 155, 155, 174, 174, 175, 175, 186, 186, 200, 200, 212, 212, 214, 214, 231, 231, 244, 244, 257, 257, 275, 275, 285, 285, 309, 309, 321, 321, 326, 326, 355, 355, 470, 470, 472, 472, 481, 481, 517, 517, 543, 543, 580, 580, 1011, 1011, 1039, 1039], "q = (1/2, 1/2, 0)": [33, 33, 36, 36, 40, 40, 46, 46, 55, 55, 65, 65, 73, 73, 75, 75, 81, 81, 90, 90, 95, 95, 132, 132, 155, 155, 174, 174, 175, 175, 186, 186, 200, 200, 212, 212, 214, 214, 232, 232, 244, 244, 257, 257, 275, 275, 285, 285, 306, 306, 320, 320, 326, 326, 355, 355, 470, 470, 472, 472, 482, 482, 509, 509, 563, 563, 572, 572, 1023, 1023, 1024, 1024], "q = (1/2, 1/2, 1/2)": [33, 33, 37, 38, 52, 52, 52, 52, 68, 68, 82, 82, 84, 84, 86, 86, 89, 89, 95, 95, 110, 110, 116, 116, 123, 123, 171, 171, 178, 178, 187, 187, 204, 204, 210, 210, 251, 251, 262, 262, 264, 264, 294, 294, 296, 296, 302, 302, 303, 303, 342, 342, 400, 400, 427, 427, 435, 435, 457, 457, 525, 525, 535, 535, 571, 572, 575, 575, 1000, 1000, 1001, 1001], "q = (0, 1/2, 1/2)": [34, 34, 40, 40, 49, 49, 53, 53, 66, 66, 80, 80, 87, 87, 88, 88, 91, 91, 103, 103, 104, 104, 105, 105, 120, 120, 173, 173, 182, 182, 187, 187, 205, 205, 211, 212, 250, 250, 261, 261, 264, 264, 290, 290, 297, 297, 300, 300, 307, 307, 342, 342, 397, 397, 430, 430, 435, 435, 457, 457, 526, 526, 534, 534, 571, 571, 576, 576, 987, 987, 1011, 1011]}, "dispersion_cm-1": {"(ζ, 0, 0)": {"ζ = 0": [0, 0, 0, 42, 48, 48, 49, 50, 51, 53, 56, 56, 72, 76, 77, 79, 82, 85, 91, 92, 93, 94, 139, 144, 148, 150, 172, 172, 175, 176, 185, 189, 199, 199, 213, 214, 215, 216, 227, 229, 244, 244, 256, 259, 273, 275, 285, 285, 310, 311, 318, 324, 325, 325, 356, 356, 470, 470, 472, 472, 480, 491, 495, 520, 540, 543, 566, 604, 992, 1023, 1037, 1041], "ζ = 1/4*": [16, 18, 32, 39, 46, 48, 49, 49, 49, 56, 58, 61, 68, 71, 77, 79, 81, 85, 88, 94, 94, 95, 134, 137, 153, 153, 173, 173, 175, 176, 185, 188, 199, 199, 213, 214, 214, 215, 229, 231, 244, 244, 256, 258, 274, 275, 285, 285, 309, 310, 319, 323, 325, 326, 355, 356, 470, 470, 472, 472, 480, 484, 507, 520, 541, 543, 569, 596, 998, 1020, 1038, 1040], "ζ = 1/2": [30, 30, 34, 34, 46, 46, 49, 49, 54, 54, 63, 63, 64, 64, 80, 80, 82, 82, 91, 91, 95, 95, 132, 132, 155, 155, 174, 174, 175, 175, 186, 186, 200, 200, 212, 212, 214, 214, 231, 231, 244, 244, 257, 257, 275, 275, 285, 285, 309, 309, 321, 321, 326, 326, 355, 355, 470, 470, 472, 472, 481, 481, 517, 517, 543, 543, 580, 580, 1011, 1011, 1039, 1039]}, "(0, ζ, 0)": {"ζ = 0": [0, 0, 0, 42, 48, 49, 49, 50, 51, 53, 56, 56, 66, 72, 76, 77, 79, 87, 91, 92, 93, 113, 142, 144, 146, 150, 172, 172, 175, 176, 185, 189, 199, 199, 213, 213, 215, 217, 227, 229, 239, 245, 256, 259, 273, 275, 285, 285, 299, 310, 315, 324, 325, 327, 356, 356, 470, 470, 472, 472, 480, 491, 495, 496, 543, 566, 590, 599, 1004, 1006, 1023, 1037], "ζ = 1/4*": [12, 14, 21, 37, 40, 49, 50, 50, 51, 55, 58, 63, 63, 70, 70, 74, 80, 86, 92, 93, 98, 111, 142, 145, 145, 149, 172, 172, 175, 176, 186, 188, 199, 199, 213, 214, 215, 217, 227, 229, 241, 244, 257, 258, 274, 275, 285, 285, 302, 311, 314, 321, 324, 327, 356, 356, 470, 470, 472, 472, 482, 488, 496, 497, 547, 563, 593, 599, 1004, 1005, 1025, 1035], "ζ = 1/2": [24, 24, 28, 28, 42, 42, 49, 49, 53, 53, 60, 60, 68, 68, 70, 70, 83, 83, 92, 93, 106, 106, 144, 144, 147, 147, 172, 172, 176, 176, 187, 187, 199, 199, 214, 214, 215, 215, 227, 227, 243, 243, 257, 257, 274, 274, 285, 285, 308, 308, 315, 315, 326, 326, 356, 356, 470, 470, 472, 472, 485, 485, 497, 497, 555, 555, 597, 597, 1004, 1004, 1030, 1030]}, "(0, 0, ζ)": {"ζ = 0": [0, 0, 0, 42, 48, 48, 49, 50, 51, 53, 56, 56, 66, 72, 77, 79, 85, 87, 89, 91, 92, 93, 139, 144, 146, 150, 172, 172, 175, 176, 186, 189, 199, 199, 213, 213, 216, 216, 227, 229, 239, 244, 256, 259, 273, 275, 285, 299, 310, 311, 324, 325, 325, 331, 356, 356, 470, 470, 472, 480, 491, 495, 495, 540, 543, 566, 573, 590, 992, 1004, 1023, 1037], "ζ = 1/4*": [37, 41, 43, 48, 54, 56, 57, 58, 63, 66, 68, 70, 70, 74, 74, 79, 89, 93, 122, 126, 127, 129, 130, 134, 137, 137, 159, 165, 176, 179, 182, 183, 191, 192, 211, 211, 225, 227, 247, 247, 255, 262, 278, 278, 296, 300, 302, 310, 315, 316, 332, 332, 346, 350, 359, 371, 445, 447, 461, 473, 521, 531, 532, 534, 548, 571, 576, 577, 989, 994, 1016, 1023], "ζ = 1/2": [21, 37, 38, 46, 51, 51, 54, 57, 61, 66, 78, 84, 84, 87, 87, 87, 90, 92, 99, 100, 104, 105, 107, 109, 119, 123, 169, 177, 182, 182, 186, 189, 201, 210, 210, 213, 246, 252, 259, 261, 261, 268, 288, 293, 296, 298, 299, 303, 305, 308, 342, 343, 397, 397, 425, 434, 435, 436, 456, 459, 522, 528, 531, 537, 568, 572, 574, 581, 986, 988, 1011, 1011]}}, "density_of_states": {"bin_width_cm-1": 100, "percent_of_modes": [26, 20, 18, 13, 7, 10, 0, 0, 0, 2, 4]}, "mean_frequency_cm-1": 280, "mean_frequency_by_element_cm-1": {"Cs": 61, "V": 348, "O": 404, "F": 289}, "debye_temperature_of_the_mean_frequency_K": 537, "widest_gap_cm-1": 382, "branch_groups": [{"branches": 68, "range_cm-1": [0, 604], "kinetic_energy_percent": {"F": 53, "Cs": 18, "V": 16, "O": 13}}, {"branches": 4, "range_cm-1": [986, 1041], "kinetic_energy_percent": {"O": 75, "V": 24}}], "zero_point_energy_meV_per_atom": 52.0, "vibrational_free_energy_meV_per_atom": {"50 K": 51, "100 K": 47, "200 K": 31, "298 K": 5, "600 K": -111, "1000 K": -323}, "vibrational_entropy_J_per_K_mol_atoms": {"50 K": 4.2, "100 K": 10.5, "200 K": 21.0, "298 K": 28.8, "600 K": 44.4, "1000 K": 56.7}, "isochoric_heat_capacity_J_per_K_mol_atoms": {"50 K": 6.5, "100 K": 12.0, "200 K": 18.0, "298 K": 20.7, "600 K": 23.5, "1000 K": 24.4}, "isochoric_specific_heat_at_298_K_J_per_g_K": 0.485, "mean_on_site_force_constant_N_per_m": {"Cs": 33, "V": 554, "O": 276, "F": 121}, "rms_displacement_along_one_axis_at_298_K_Å": {"Cs": 0.144, "V": 0.099, "O": 0.155, "F": 0.139}, "rms_displacement_along_one_axis_at_0_K_Å": {"Cs": 0.048, "V": 0.043, "O": 0.075, "F": 0.068}, "rms_displacement_by_axis_at_298_K_Å": {"Cs": {"a": 0.159, "b": 0.152, "c": 0.12}, "V": {"a": 0.1, "b": 0.115, "c": 0.078}, "O": {"a": 0.119, "b": 0.169, "c": 0.172}, "F": {"a": 0.141, "b": 0.149, "c": 0.126}}}, "ground_state": {"method": "r²SCAN+U", "program": "dft", "energy_above_hull_meV_per_atom": 0, "magnetic_order": "antiferromagnetic"}, "notes_on_the_results": {"notes": ["The zone's boundary is listed only where a wave doubles the cell. The softest mode there has 44% of its kinetic energy on Cs, 42% on F and 13% on O. F moves furthest.", "The forces are those of its calculated antiferromagnetic order at 0 K."]}, "run_times": {"this_property": ["r²SCAN+U single point, 201 runs (spin-polarised): from 30 s (48 atoms, 24 k-points) to 1.7 min (96 atoms, 12 k-points) on 16 vCPUs (AMD EPYC), summing to 3.6 h.", "PBEsol+U single point, 3 runs (48 atoms, spin-polarised): from 11 s (12 k-points) to 28 s (48 k-points) on 16 vCPUs (AMD EPYC), summing to 52 s.", "PBEsol+U search for the lowest filling of the orbitals (48 atoms, 3 k-points, spin-polarised, light settings): 36 s on 4 vCPUs (AMD EPYC).", "PBEsol+U relaxation (48 atoms, 12 k-points, spin-polarised, 8 steps): 35 s on 16 vCPUs (AMD EPYC).", "PBEsol+U single point with band energies, 2 runs (48 atoms, 48 k-points, spin-polarised): 51 s (bands at 40 k-points) and 92 s (bands at 61 k-points) on 16 vCPUs (AMD EPYC).", "PBEsol+U DFPT permittivity and Born charges with their ground state (48 atoms, 24 k-points, further k-points of its own for the field's response, spin-polarised): 2.2 min on 16 vCPUs (AMD EPYC).", "phonopy, phonon spectrum and thermal properties from given force constants (24 atoms): 5 s on 4 vCPUs (AMD EPYC).", "phonopy, phonon density of states from given force constants (24 atoms): 2 s on 4 vCPUs (AMD EPYC).", "phonopy, phonon dispersion from given force constants (24 atoms): 2 s on 4 vCPUs (AMD EPYC).", "Together these used 60 vCPU-hours."]}}